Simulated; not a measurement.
{"formula": "Zn3GaAlSe6", "space_group": "R3", "property": "point defect", "of": {"defect": "Ga on Al's site"}, "method": {"name": "r²SCAN supercell at one k-point, searched from several starting structures in PBEsol, corrected for its size, and set against HSE06's band edges", "program": "VASP 6.6.1, with our DFT code for the band edges and the permittivity, and pydefect 0.10.1 for the correction", "known_error": "This sort of defect wasn't checked systematically, but donors' levels deeper than 0.1 eV were 0.4 eV from measured ones on average, and anion vacancies' 0.6 eV, and localised holes were up to 0.8 eV too deep; formation energies were 0.5 eV off for Schottky and Frenkel pairs, nearly all in halides, and a like calculation of neutral oxygen vacancies was 0.8 eV off."}, "notes": ["Charges from +2 to −2 were calculated, in a supercell of 55 atoms whose images lie 10.2 Å apart. There, at one mean-value k-point, away from Γ, VASP relaxed 16 defect structures with PBEsol, and then, with r²SCAN, the best at each charge that the defect held. A relaxation stops, often at its first step in the second functional, once it is predicted to gain under 4 meV more in the first or 8 meV in the second, and that gain is counted. One that runs out of steps may have up to 50 meV left. The size correction (after Kumagai and Oba) uses a static permittivity of 9.0 to 9.7 by axis.", "The remaining notes are on the crystal's structure and ground state.", "The gap in r²SCAN is typically 20 to 30% too narrow, by our tests."], "caution": "Some of these results are doubtful; see the notes after them.", "structure": {"cell": {"a": 6.867, "c": 19.354}, "sites": [["Zn", "9b", 0.0057, 0.3154, 0], ["Ga", "3a", 0, 0, 0.1647], ["Al", "3a", 0, 0, 0.5006], ["Se", "3a", 0, 0, 0.2907], ["Se", "3a", 0, 0, 0.6261], ["Se", "3a", 0, 0, 0.9478], ["Se", "9b", 0.0005, 0.3363, 0.127]], "relaxed_in": "r²SCAN", "starting_structure": "a calculated one, made by putting other elements into a structure from the Materials Project or the Crystallography Open Database and relaxing it with the learned potential PET-OMat"}, "values": {"host_band_gap_eV": 2.58, "stable_charges": [1, 0], "transition_levels": [{"charges": "+1/0", "above_valence_band_eV": 0.07, "below_conduction_band_eV": 2.51, "kind": "hole localised at the defect"}], "formation_energy_with_fermi_level_at_valence_band_top_eV": {"+1": -0.07, "0": 0.01, "-1": 2.97, "-2": 5.96}, "formation_energy_with_fermi_level_in_mid_gap_eV": 0.01, "growth_for_these_energies": {"favours_the_defect": "most", "chemical_potentials_from_elements_at_0_K_eV": {"Ga": -0.45, "Al": -1.22}, "in_equilibrium_with": ["the phases into which the crystal would decompose, in its place", "solid ZnAl₂Se₄ from the Materials Project", "solid ZnGa₂Se₄ from the Materials Project"]}, "unpaired_electrons": {"+1": 1, "0": 0}}, "ground_state": {"method": "r²SCAN", "program": "our DFT code", "energy_above_hull_meV_per_atom": 22, "magnetic_order": "none"}, "notes_on_the_results": {"notes": ["Aligned by the mean electrostatic potential, HSE06's valence-band top lies 0.32 eV below r²SCAN's, and its conduction-band bottom 0.18 eV above r²SCAN's, whose gap is 2.09 eV with the supercell's settings. Unless it is said below, a deep level stays put while those edges move, so its depth changes by that edge's shift.", "At the level (+1/0) the hole is localised on a single Se (one with 3 Zn neighbours). Its energy is taken from the orbital that it empties, in the distorted cell with that orbital filled, since r²SCAN would spread it out, and moves with the valence-band top from r²SCAN to HSE06. No negative state was found to be stable in the gap (though the crossing (0/−1) lies only 0.38 eV inside the conduction band).", "At a charge of 0, it has 4 Se at 2.42 to 2.45 Å, where Al had 4 Se at 2.41 Å. At a charge of +1 the defect has the localised hole. 60% of its orbital is on one Se, with 14% in all on two more Se nearby. The first Se's 3 bonds to Zn, of 2.37 Å, lengthen by 0.06 Å. The Se moves 0.37 Å relative to those neighbours.", "At a charge of −2 it or the atoms near it can rearrange, but the best such structure that was found misses being stable by 0.79 eV where it comes nearest: it has 5 Se at 2.63 to 3.07 Å, where Al had 4 Se at 2.41 Å, and lies 0.8 Å off the site.", "These energies put the crystal 22 meV per atom above its competing phases of other formulas, which is within the functional's error, so it is taken as level with them, which narrows the chemical potentials' range or fixes them.", "These further numbers aren't settled. The distortion that traps the hole costs 0.45 eV, so that its light would peak at 2.06 eV.", "With the Fermi level less than 0.07 eV above the valence-band top its energy is below zero, so it would form until it had pushed the Fermi level back.", "The level (+1/0) lies so near the valence-band top that the charge +1 may not be stable. An electron that might trap itself beside it wasn't sought. Only the nearest neighbours are listed, so longer bonds may be left out. HSE06 often makes so wide a gap too narrow, by a few tenths of an eV or, in the widest, by over 2 eV, so levels may lie further from one edge or both than is given, and one just inside the true gap may be missed. The edges' error also passes into the formation energies of charged states, and of those with a shallow or localised carrier."]}, "run_times": {"this_property": ["Our DFT code, r²SCAN single point (11 atoms, 50 k-points): 6 s on 4 vCPUs (AMD EPYC).", "Our DFT code, HSE06 single point with band energies (11 atoms, 50 k-points, bands at 2 k-points): 2.1 min on 16 vCPUs (Intel Xeon).", "Our DFT code, r²SCAN single point with band energies (11 atoms, 81 k-points, bands at 4 k-points): 8 s on 4 vCPUs (AMD EPYC).", "Our DFT code, r²SCAN DFPT Γ-point phonons, permittivity and Born charges with their ground state (11 atoms, 4×4×4 k-mesh, further k-points of its own for the field's response): 84 s on 16 vCPUs (AMD EPYC).", "pydefect, finite-size charge corrections, 18 runs: 2 to 4 s each on 4 vCPUs, summing to 41 s.", "Its runs, timed or not, include those on the perfect crystal, and any on an element, but not those behind its hull of competing phases."]}}